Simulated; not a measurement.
{"material": "amorphous Si₀.₈La₀.₂O₁.₉ on 4H-SiC", "family": "amorphous insulators on GaN and silicon carbide", "design": {"channel": "4H-SiC", "host": "Si", "guest": "La", "share": 0.2, "nitrogen": 0}, "what": "one periodic stack of amorphous Si₀.₈La₀.₂O₁.₉ and 4H-SiC(0001), with two interfaces", "formula": "La8C120H24O88Si152", "method": "Quenched from the melt with the learned potential PET-MAD, and partly relaxed in r²SCAN with the channel's inner planes held. The barriers use this stack's line-up, HSE06 edges for the channel, and dielectric-dependent PBE0 edges for the vibrating glass. The channel is two mirrored halves, whose backs are capped with hydrogen and face each other across a gap.", "check_against_measurements": {"summary": "Barriers for holes were compared with 18 photoemission values from three groups, mostly of simple oxides on GaN. A change of insulator within one group's values was 0.63 eV off, against 1.03 eV for predicting no change, but among the metal oxides alone it was hardly better than predicting no change. Barriers for electrons failed the same check (1.6 eV off, no better than no change), and oxynitrides, the interface's own dipole and the other properties are unchecked.", "properties": {"barrier for holes": {"bar": "missed, with an error in a change of 0.63 eV, where 0.5 was allowed and predicting no change gives 1.03", "least_change_taken_as_resolved": "0.65 eV"}}, "failed": {"barrier for electrons": "an error in a change of 1.63 eV, against a bar of 0.50 and 1.60 for predicting no change"}}, "caveats": ["The hybrid's gaps of these glasses can miss those of real films by about 2 eV either way. Silica's is 9.9 eV against a measured 8.9 (Afanas'ev and Stesmans, 2000), and MgO's barriers on GaN are 2.3 eV for holes and 0.1 for electrons, against a measured 1.2 and 2.8 (Supardan and colleagues, 2019)."], "caution": "Some of these results are doubtful; see the notes after them.", "against_photoemission": "This very pair wasn't compared. In the check's SiO₂ on 4H-SiC, the insulator's conduction edge over the channel's valence edge is 0.13 eV above one group's measured value, and the barrier for holes is 0.88 eV above one group's measured value. This design may miss by another amount.", "quench_ps": 13.8, "barriers_ev": {"electrons": 2.501, "holes": 2.532}, "r2scan_gap_at_one_k_point_ev": 1.79, "largest_force_left_ev_angstrom": 0.262, "structure_from_learned_potential": {"lattice_angstrom": [[9.228, 5.328, 0.0], [-9.228, 5.328, 0.0], [0.0, 0.0, 47.958]], "sites_fractional": [["Si", 0.0055, 0.5111, 0.5726], ["Si", 0.1667, 0.8367, 0.571], ["Si", 0.001, 0.0035, 0.5706], ["Si", 0.1664, 0.3317, 0.5708], ["Si", 0.3303, 0.6706, 0.5715], ["Si", 0.3329, 0.1702, 0.5709], ["Si", 0.4989, 0.515, 0.5705], ["Si", 0.6677, 0.8395, 0.5709], ["Si", 0.5004, 0.0029, 0.5703], ["Si", 0.6744, 0.3397, 0.5734], ["Si", 0.8268, 0.6627, 0.5727], ["Si", 0.8347, 0.1704, 0.5709], ["C", 0.1674, 0.6717, 0.5572], ["C", 0.3343, 0.0039, 0.5585], ["C", 0.1673, 0.1678, 0.5565], ["C", 0.3281, 0.502, 0.5578], ["C", 0.499, 0.8345, 0.558], ["C", 0.504, 0.3417, 0.561], ["C", 0.6696, 0.6737, 0.5578], ["C", 0.835, 0.0043, 0.5577], ["C", 0.6677, 0.1717, 0.5584], ["C", 0.8362, 0.5032, 0.5587], ["C", 0.9963, 0.8324, 0.5597], ["C", 0.0009, 0.339, 0.5599], ["Si", 0.1666, 0.6672, 0.5186], ["Si", 0.3333, 0.0004, 0.5188], ["Si", 0.1667, 0.1667, 0.5182], ["Si", 0.332, 0.5002, 0.5187], ["Si", 0.4995, 0.833, 0.5188], ["Si", 0.5011, 0.3351, 0.5198], ["Si", 0.6677, 0.6682, 0.5187], ["Si", 0.8336, 0.0006, 0.5186], ["Si", 0.667, 0.1681, 0.5189], ["Si", 0.8341, 0.5006, 0.5193], ["Si", 0.9988, 0.8325, 0.5194], ["Si", 0.0001, 0.3346, 0.5194], ["C", 0.1667, 0.5, 0.5059], ["C", 0.3333, 0.8333, 0.5059], ["C", 0.1667, 1.0, 0.5059], ["C", 0.3333, 0.3333, 0.5059], ["C", 0.5, 0.6667, 0.5059], ["C", 0.5, 0.1667, 0.5059], ["C", 0.6667, 0.5, 0.5059], ["C", 0.8333, 0.8333, 0.5059], ["C", 0.6667, 1.0, 0.5059], ["C", 0.8333, 0.3333, 0.5059], ["C", 0.0, 0.6667, 0.5059], ["C", 0.0, 0.1667, 0.5059], ["Si", 0.1667, 0.5, 0.4664], ["Si", 0.3333, 0.8333, 0.4664], ["Si", 0.1667, 1.0, 0.4664], ["Si", 0.3333, 0.3333, 0.4664], ["Si", 0.5, 0.6667, 0.4664], ["Si", 0.5, 0.1667, 0.4664], ["Si", 0.6667, 0.5, 0.4664], ["Si", 0.8333, 0.8333, 0.4664], ["Si", 0.6667, 1.0, 0.4664], ["Si", 0.8333, 0.3333, 0.4664], ["Si", 0.0, 0.6667, 0.4664], ["Si", 0.0, 0.1667, 0.4664], ["C", 0.1667, 0.6667, 0.4533], ["C", 0.3333, 0.0, 0.4533], ["C", 0.1667, 0.1667, 0.4533], ["C", 0.3333, 0.5, 0.4533], ["C", 0.5, 0.8333, 0.4533], ["C", 0.5, 0.3333, 0.4533], ["C", 0.6667, 0.6667, 0.4533], ["C", 0.8333, 0.0, 0.4533], ["C", 0.6667, 0.1667, 0.4533], ["C", 0.8333, 0.5, 0.4533], ["C", 0.0, 0.8333, 0.4533], ["C", 0.0, 0.3333, 0.4533], ["Si", 0.1667, 0.6667, 0.4139], ["Si", 0.3333, 0.0, 0.4139], ["Si", 0.1667, 0.1667, 0.4139], ["Si", 0.3333, 0.5, 0.4139], ["Si", 0.5, 0.8333, 0.4139], ["Si", 0.5, 0.3333, 0.4139], ["Si", 0.6667, 0.6667, 0.4139], ["Si", 0.8333, 0.0, 0.4139], ["Si", 0.6667, 0.1667, 0.4139], ["Si", 0.8333, 0.5, 0.4139], ["Si", 0.0, 0.8333, 0.4139], ["Si", 0.0, 0.3333, 0.4139], ["C", 1.0, 0.5, 0.4009], ["C", 0.1667, 0.8333, 0.4009], ["C", 0.0, 0.0, 0.4009], ["C", 0.1667, 0.3333, 0.4009], ["C", 0.3333, 0.6667, 0.4009], ["C", 0.3333, 0.1667, 0.4009], ["C", 0.5, 0.5, 0.4009], ["C", 0.6667, 0.8333, 0.4009], ["C", 0.5, 1.0, 0.4009], ["C", 0.6667, 0.3333, 0.4009], ["C", 0.8333, 0.6667, 0.4009], ["C", 0.8333, 0.1667, 0.4009], ["Si", 1.0, 0.5, 0.3614], ["Si", 0.1667, 0.8333, 0.3614], ["Si", 0.0, 0.0, 0.3614], ["Si", 0.1667, 0.3333, 0.3614], ["Si", 0.3333, 0.6667, 0.3614], ["Si", 0.3333, 0.1667, 0.3614], ["Si", 0.5, 0.5, 0.3614], ["Si", 0.6667, 0.8333, 0.3614], ["Si", 0.5, 1.0, 0.3614], ["Si", 0.6667, 0.3333, 0.3614], ["Si", 0.8333, 0.6667, 0.3614], ["Si", 0.8333, 0.1667, 0.3614], ["C", 0.1667, 0.6667, 0.3483], ["C", 0.3333, 0.0, 0.3483], ["C", 0.1667, 0.1667, 0.3483], ["C", 0.3333, 0.5, 0.3483], ["C", 0.5, 0.8333, 0.3483], ["C", 0.5, 0.3333, 0.3483], ["C", 0.6667, 0.6667, 0.3483], ["C", 0.8333, 0.0, 0.3483], ["C", 0.6667, 0.1667, 0.3483], ["C", 0.8333, 0.5, 0.3483], ["C", 0.0, 0.8333, 0.3483], ["C", 0.0, 0.3333, 0.3483], ["H", 0.1667, 0.6667, 0.326], ["H", 0.3333, 0.0, 0.326], ["H", 0.1667, 0.1667, 0.326], ["H", 0.3333, 0.5, 0.326], ["H", 0.5, 0.8333, 0.326], ["H", 0.5, 0.3333, 0.326], ["H", 0.6667, 0.6667, 0.326], ["H", 0.8333, 0.0, 0.326], ["H", 0.6667, 0.1667, 0.326], ["H", 0.8333, 0.5, 0.326], ["H", 0.0, 0.8333, 0.326], ["H", 0.0, 0.3333, 0.326], ["Si", 0.9945, 0.4959, 0.0009], ["Si", 0.1734, 0.8367, 0.0019], ["Si", 0.0055, 0.0035, 0.9995], ["Si", 0.1666, 0.3291, 0.9996], ["Si", 0.3228, 0.659, 0.0006], ["Si", 0.3357, 0.1715, 0.0009], ["Si", 0.5011, 0.5018, 0.9989], ["Si", 0.6621, 0.8323, 0.9981], ["Si", 0.4991, 0.0011, 0.0078], ["Si", 0.6622, 0.3355, 0.9986], ["Si", 0.8428, 0.6675, 0.9983], ["Si", 0.8326, 0.1661, 0.9985], ["C", 0.1618, 0.6642, 0.0142], ["C", 0.3352, 0.004, 0.015], ["C", 0.1669, 0.1667, 0.0142], ["C", 0.3317, 0.4987, 0.0127], ["C", 0.495, 0.8299, 0.0126], ["C", 0.5006, 0.3367, 0.0139], ["C", 0.6722, 0.6705, 0.0109], ["C", 0.8319, 0.9988, 0.0112], ["C", 0.6678, 0.1682, 0.0125], ["C", 0.8307, 0.4987, 0.0133], ["C", 0.0042, 0.8362, 0.0124], ["C", 0.9989, 0.3307, 0.0123], ["Si", 0.1651, 0.6655, 0.053], ["Si", 0.3333, 0.001, 0.054], ["Si", 0.1667, 0.1671, 0.0528], ["Si", 0.3326, 0.4989, 0.0522], ["Si", 0.4992, 0.8319, 0.0531], ["Si", 0.5004, 0.3348, 0.0525], ["Si", 0.6684, 0.6674, 0.0514], ["Si", 0.8334, 0.9997, 0.0517], ["Si", 0.6677, 0.1681, 0.0529], ["Si", 0.8323, 0.5002, 0.0524], ["Si", 0.0001, 0.8336, 0.0522], ["Si", 0.9999, 0.3325, 0.0522], ["C", 0.1667, 0.5, 0.0655], ["C", 0.3333, 0.8333, 0.0655], ["C", 0.1667, 1.0, 0.0655], ["C", 0.3333, 0.3333, 0.0655], ["C", 0.5, 0.6667, 0.0655], ["C", 0.5, 0.1667, 0.0655], ["C", 0.6667, 0.5, 0.0655], ["C", 0.8333, 0.8333, 0.0655], ["C", 0.6667, 1.0, 0.0655], ["C", 0.8333, 0.3333, 0.0655], ["C", 0.0, 0.6667, 0.0655], ["C", 0.0, 0.1667, 0.0655], ["Si", 0.1667, 0.5, 0.105], ["Si", 0.3333, 0.8333, 0.105], ["Si", 0.1667, 1.0, 0.105], ["Si", 0.3333, 0.3333, 0.105], ["Si", 0.5, 0.6667, 0.105], ["Si", 0.5, 0.1667, 0.105], ["Si", 0.6667, 0.5, 0.105], ["Si", 0.8333, 0.8333, 0.105], ["Si", 0.6667, 1.0, 0.105], ["Si", 0.8333, 0.3333, 0.105], ["Si", 0.0, 0.6667, 0.105], ["Si", 0.0, 0.1667, 0.105], ["C", 0.1667, 0.6667, 0.1182], ["C", 0.3333, 0.0, 0.1182], ["C", 0.1667, 0.1667, 0.1182], ["C", 0.3333, 0.5, 0.1182], ["C", 0.5, 0.8333, 0.1182], ["C", 0.5, 0.3333, 0.1182], ["C", 0.6667, 0.6667, 0.1182], ["C", 0.8333, 0.0, 0.1182], ["C", 0.6667, 0.1667, 0.1182], ["C", 0.8333, 0.5, 0.1182], ["C", 0.0, 0.8333, 0.1182], ["C", 0.0, 0.3333, 0.1182], ["Si", 0.1667, 0.6667, 0.1575], ["Si", 0.3333, 0.0, 0.1575], ["Si", 0.1667, 0.1667, 0.1575], ["Si", 0.3333, 0.5, 0.1575], ["Si", 0.5, 0.8333, 0.1575], ["Si", 0.5, 0.3333, 0.1575], ["Si", 0.6667, 0.6667, 0.1575], ["Si", 0.8333, 0.0, 0.1575], ["Si", 0.6667, 0.1667, 0.1575], ["Si", 0.8333, 0.5, 0.1575], ["Si", 0.0, 0.8333, 0.1575], ["Si", 0.0, 0.3333, 0.1575], ["C", 1.0, 0.5, 0.1705], ["C", 0.1667, 0.8333, 0.1705], ["C", 0.0, 0.0, 0.1705], ["C", 0.1667, 0.3333, 0.1705], ["C", 0.3333, 0.6667, 0.1705], ["C", 0.3333, 0.1667, 0.1705], ["C", 0.5, 0.5, 0.1705], ["C", 0.6667, 0.8333, 0.1705], ["C", 0.5, 1.0, 0.1705], ["C", 0.6667, 0.3333, 0.1705], ["C", 0.8333, 0.6667, 0.1705], ["C", 0.8333, 0.1667, 0.1705], ["Si", 1.0, 0.5, 0.21], ["Si", 0.1667, 0.8333, 0.21], ["Si", 0.0, 0.0, 0.21], ["Si", 0.1667, 0.3333, 0.21], ["Si", 0.3333, 0.6667, 0.21], ["Si", 0.3333, 0.1667, 0.21], ["Si", 0.5, 0.5, 0.21], ["Si", 0.6667, 0.8333, 0.21], ["Si", 0.5, 1.0, 0.21], ["Si", 0.6667, 0.3333, 0.21], ["Si", 0.8333, 0.6667, 0.21], ["Si", 0.8333, 0.1667, 0.21], ["C", 0.1667, 0.6667, 0.2232], ["C", 0.3333, 0.0, 0.2232], ["C", 0.1667, 0.1667, 0.2232], ["C", 0.3333, 0.5, 0.2232], ["C", 0.5, 0.8333, 0.2232], ["C", 0.5, 0.3333, 0.2232], ["C", 0.6667, 0.6667, 0.2232], ["C", 0.8333, 0.0, 0.2232], ["C", 0.6667, 0.1667, 0.2232], ["C", 0.8333, 0.5, 0.2232], ["C", 0.0, 0.8333, 0.2232], ["C", 0.0, 0.3333, 0.2232], ["H", 0.1667, 0.6667, 0.2455], ["H", 0.3333, 0.0, 0.2455], ["H", 0.1667, 0.1667, 0.2455], ["H", 0.3333, 0.5, 0.2455], ["H", 0.5, 0.8333, 0.2455], ["H", 0.5, 0.3333, 0.2455], ["H", 0.6667, 0.6667, 0.2455], ["H", 0.8333, 0.0, 0.2455], ["H", 0.6667, 0.1667, 0.2455], ["H", 0.8333, 0.5, 0.2455], ["H", 0.0, 0.8333, 0.2455], ["H", 0.0, 0.3333, 0.2455], ["O", 0.4241, 0.101, 0.7172], ["O", 0.4363, 0.9295, 0.8521], ["O", 0.9735, 0.7105, 0.8719], ["Si", 0.3754, 0.0286, 0.8367], ["O", 0.4488, 0.9056, 0.6801], ["O", 0.2019, 0.7319, 0.6524], ["O", 0.4437, 0.7163, 0.7563], ["O", 0.309, 0.1599, 0.6047], ["O", 0.9739, 0.6926, 0.7388], ["O", 0.2333, 0.2019, 0.7913], ["O", 0.3322, 0.166, 0.968], ["O", 0.1582, 0.3066, 0.9656], ["Si", 0.8291, 0.1447, 0.931], ["O", 0.3104, 0.6806, 0.6055], ["O", 0.6916, 0.9942, 0.9208], ["O", 0.6705, 0.8692, 0.6049], ["O", 0.52, 0.0066, 0.6043], ["O", 0.0227, 0.0197, 0.9654], ["Si", 0.2217, 0.471, 0.6694], ["O", 0.8393, 0.513, 0.9206], ["O", 0.5175, 0.1698, 0.6617], ["Si", 0.5546, 0.7978, 0.7805], ["O", 0.6731, 0.0313, 0.6492], ["O", 0.6969, 0.5072, 0.7991], ["O", 0.16, 0.9468, 0.7627], ["O", 0.9055, 0.8991, 0.7424], ["O", 0.686, 0.9645, 0.7813], ["Si", 0.5393, 0.6399, 0.8861], ["Si", 0.3479, 0.2675, 0.7655], ["Si", 0.1212, 0.6811, 0.7363], ["O", 0.3325, 0.4841, 0.6453], ["O", 0.2156, 0.8522, 0.969], ["O", 0.9277, 0.9315, 0.8743], ["O", 0.1647, 0.3039, 0.6044], ["Si", 0.8267, 0.893, 0.7129], ["Si", 0.1099, 0.1642, 0.9455], ["O", 0.4694, 0.4896, 0.8235], ["La", 0.9502, 0.182, 0.6645], ["O", 0.4175, 0.9666, 0.7665], ["O", 0.7587, 0.7296, 0.7006], ["La", 0.1297, 0.1418, 0.8764], ["O", 0.8346, 0.4302, 0.8681], ["O", 0.2251, 0.1847, 0.9217], ["Si", 0.1746, 0.6904, 0.6196], ["O", 0.5357, 0.4206, 0.6321], ["Si", 0.7769, 0.3737, 0.9001], ["O", 0.9435, 0.5835, 0.8227], ["O", 0.8853, 0.6711, 0.9646], ["Si", 0.8556, 0.7652, 0.8678], ["O", 0.6091, 0.6694, 0.6543], ["Si", 0.6696, 0.6001, 0.6785], ["O", 0.4203, 0.8639, 0.935], ["O", 0.5114, 0.7338, 0.8615], ["Si", 0.2916, 0.7668, 0.6818], ["Si", 0.8463, 0.6502, 0.8106], ["O", 0.7988, 0.7175, 0.8357], ["Si", 0.9793, 0.5774, 0.8563], ["O", 0.822, 0.1644, 0.9645], ["Si", 0.9532, 0.591, 0.9454], ["O", 0.6368, 0.7061, 0.7878], ["O", 0.5365, 0.468, 0.6943], ["Si", 0.5376, 0.8678, 0.8409], ["O", 0.4987, 0.5066, 0.9658], ["O", 0.0668, 0.4267, 0.6573], ["O", 0.2974, 0.6522, 0.9668], ["La", 0.9034, 0.3693, 0.7673], ["O", 0.7055, 0.3563, 0.6076], ["O", 0.7058, 0.984, 0.8355], ["Si", 0.4883, 0.1113, 0.7471], ["Si", 0.6644, 0.01, 0.6162], ["O", 0.3077, 0.6243, 0.6876], ["La", 0.2691, 0.5356, 0.8305], ["O", 0.4739, 0.2269, 0.7671], ["O", 0.3042, 0.093, 0.8585], ["O", 0.1521, 0.2838, 0.8365], ["O", 0.4965, 0.5818, 0.6011], ["O", 0.1245, 0.5731, 0.859], ["Si", 0.2579, 0.8917, 0.7795], ["O", 0.8162, 0.1514, 0.6052], ["O", 0.7931, 0.6299, 0.6065], ["Si", 0.2613, 0.7604, 0.9485], ["O", 0.183, 0.723, 0.7692], ["Si", 0.1093, 0.2331, 0.8039], ["O", 0.0289, 0.5457, 0.6068], ["O", 0.7058, 0.9382, 0.7228], ["O", 0.513, 0.1711, 0.8247], ["O", 0.0185, 0.0217, 0.6046], ["O", 0.6315, 0.8343, 0.9646], ["Si", 0.7107, 0.4862, 0.6275], ["La", 0.5508, 0.3546, 0.8512], ["Si", 0.5747, 0.0688, 0.6721], ["O", 0.6544, 0.3311, 0.9655], ["O", 0.4461, 0.4471, 0.7703], ["O", 0.7039, 0.6642, 0.8847], ["O", 0.9834, 0.4903, 0.9668], ["La", 0.48, 0.3379, 0.9356], ["O", 0.2033, 0.3511, 0.692], ["La", 0.301, 0.4938, 0.7333], ["O", 0.1141, 0.6809, 0.9298], ["Si", 0.4912, 0.5465, 0.6337], ["O", 0.8337, 0.2703, 0.9118], ["O", 0.769, 0.5469, 0.6592], ["Si", 0.9893, 0.8304, 0.7569], ["Si", 0.559, 0.537, 0.7949], ["O", 0.4642, 0.7825, 0.811], ["O", 0.9804, 0.1501, 0.924], ["O", 0.2605, 0.9183, 0.8128], ["Si", 0.7492, 0.108, 0.7251], ["O", 0.21, 0.7794, 0.7096], ["O", 0.5273, 0.7066, 0.9156], ["Si", 0.5657, 0.846, 0.9345], ["O", 0.0898, 0.5193, 0.7339], ["O", 0.9359, 0.0089, 0.6914], ["La", 0.3596, 0.2274, 0.6861], ["O", 0.1599, 0.1594, 0.6502], ["O", 0.4291, 0.4694, 0.8827], ["Si", 0.7889, 0.0693, 0.8064], ["O", 0.9508, 0.0855, 0.8041], ["O", 0.8128, 0.2283, 0.8044], ["O", 0.1245, 0.3782, 0.7886], ["O", 0.7133, 0.1465, 0.694], ["O", 0.6054, 0.3019, 0.8968], ["O", 0.66, 0.1585, 0.7464], ["O", 0.9284, 0.7684, 0.7875], ["Si", 0.1673, 0.1605, 0.6175], ["O", 0.2781, 0.2597, 0.7361], ["O", 0.1701, 0.8272, 0.605], ["O", 0.9112, 0.2186, 0.7345]]}, "structure_after_r2scan": {"lattice_angstrom": [[9.228, 5.328, 0.0], [-9.228, 5.328, 0.0], [0.0, 0.0, 47.958]], "sites_fractional": [["Si", 0.005, 0.5071, 0.5721], ["Si", 0.1666, 0.8342, 0.5712], ["Si", 0.9998, 0.0004, 0.5703], ["Si", 0.1651, 0.3285, 0.5706], ["Si", 0.331, 0.6682, 0.5712], ["Si", 0.3315, 0.1676, 0.5714], ["Si", 0.4989, 0.5116, 0.5703], ["Si", 0.6682, 0.8372, 0.5708], ["Si", 0.5017, 0.0012, 0.5707], ["Si", 0.6745, 0.3358, 0.5725], ["Si", 0.8269, 0.6597, 0.5724], ["Si", 0.8351, 0.1684, 0.5702], ["C", 0.1675, 0.6697, 0.5572], ["C", 0.3346, 0.0021, 0.559], ["C", 0.1669, 0.1654, 0.5564], ["C", 0.328, 0.4995, 0.5579], ["C", 0.4992, 0.8328, 0.558], ["C", 0.5032, 0.3387, 0.561], ["C", 0.6697, 0.6715, 0.5578], ["C", 0.8349, 0.0019, 0.5574], ["C", 0.6675, 0.1689, 0.5579], ["C", 0.8363, 0.5009, 0.5584], ["C", 0.9964, 0.83, 0.5597], ["C", 0.0012, 0.337, 0.5594], ["Si", 0.1666, 0.6669, 0.5186], ["Si", 0.3334, 0.0001, 0.5192], ["Si", 0.1667, 0.1664, 0.5183], ["Si", 0.3317, 0.4997, 0.5188], ["Si", 0.4995, 0.8327, 0.5189], ["Si", 0.5007, 0.3344, 0.5198], ["Si", 0.6679, 0.6681, 0.5188], ["Si", 0.8337, 0.0001, 0.5186], ["Si", 0.6668, 0.1674, 0.5188], ["Si", 0.8343, 0.5003, 0.5192], ["Si", 0.9988, 0.8319, 0.5195], ["Si", 0.0002, 0.3343, 0.5193], ["C", 0.1667, 0.5, 0.5059], ["C", 0.3333, 0.8333, 0.5059], ["C", 0.1667, 1.0, 0.5059], ["C", 0.3333, 0.3333, 0.5059], ["C", 0.5, 0.6667, 0.5059], ["C", 0.5, 0.1667, 0.5059], ["C", 0.6667, 0.5, 0.5059], ["C", 0.8333, 0.8333, 0.5059], ["C", 0.6667, 1.0, 0.5059], ["C", 0.8333, 0.3333, 0.5059], ["C", 0.0, 0.6667, 0.5059], ["C", 0.0, 0.1667, 0.5059], ["Si", 0.1667, 0.5, 0.4664], ["Si", 0.3333, 0.8333, 0.4664], ["Si", 0.1667, 1.0, 0.4664], ["Si", 0.3333, 0.3333, 0.4664], ["Si", 0.5, 0.6667, 0.4664], ["Si", 0.5, 0.1667, 0.4664], ["Si", 0.6667, 0.5, 0.4664], ["Si", 0.8333, 0.8333, 0.4664], ["Si", 0.6667, 1.0, 0.4664], ["Si", 0.8333, 0.3333, 0.4664], ["Si", 0.0, 0.6667, 0.4664], ["Si", 0.0, 0.1667, 0.4664], ["C", 0.1667, 0.6667, 0.4533], ["C", 0.3333, 0.0, 0.4533], ["C", 0.1667, 0.1667, 0.4533], ["C", 0.3333, 0.5, 0.4533], ["C", 0.5, 0.8333, 0.4533], ["C", 0.5, 0.3333, 0.4533], ["C", 0.6667, 0.6667, 0.4533], ["C", 0.8333, 0.0, 0.4533], ["C", 0.6667, 0.1667, 0.4533], ["C", 0.8333, 0.5, 0.4533], ["C", 0.0, 0.8333, 0.4533], ["C", 0.0, 0.3333, 0.4533], ["Si", 0.1667, 0.6667, 0.4139], ["Si", 0.3333, 0.0, 0.4139], ["Si", 0.1667, 0.1667, 0.4139], ["Si", 0.3333, 0.5, 0.4139], ["Si", 0.5, 0.8333, 0.4139], ["Si", 0.5, 0.3333, 0.4139], ["Si", 0.6667, 0.6667, 0.4139], ["Si", 0.8333, 0.0, 0.4139], ["Si", 0.6667, 0.1667, 0.4139], ["Si", 0.8333, 0.5, 0.4139], ["Si", 0.0, 0.8333, 0.4139], ["Si", 0.0, 0.3333, 0.4139], ["C", 1.0, 0.5, 0.4009], ["C", 0.1667, 0.8333, 0.4009], ["C", 0.0, 0.0, 0.4009], ["C", 0.1667, 0.3333, 0.4009], ["C", 0.3333, 0.6667, 0.4009], ["C", 0.3333, 0.1667, 0.4009], ["C", 0.5, 0.5, 0.4009], ["C", 0.6667, 0.8333, 0.4009], ["C", 0.5, 1.0, 0.4009], ["C", 0.6667, 0.3333, 0.4009], ["C", 0.8333, 0.6667, 0.4009], ["C", 0.8333, 0.1667, 0.4009], ["Si", 1.0, 0.5, 0.3614], ["Si", 0.1667, 0.8333, 0.3614], ["Si", 0.0, 0.0, 0.3614], ["Si", 0.1667, 0.3333, 0.3614], ["Si", 0.3333, 0.6667, 0.3614], ["Si", 0.3333, 0.1667, 0.3614], ["Si", 0.5, 0.5, 0.3614], ["Si", 0.6667, 0.8333, 0.3614], ["Si", 0.5, 1.0, 0.3614], ["Si", 0.6667, 0.3333, 0.3614], ["Si", 0.8333, 0.6667, 0.3614], ["Si", 0.8333, 0.1667, 0.3614], ["C", 0.1667, 0.6667, 0.3483], ["C", 0.3333, 0.0, 0.3483], ["C", 0.1667, 0.1667, 0.3483], ["C", 0.3333, 0.5, 0.3483], ["C", 0.5, 0.8333, 0.3483], ["C", 0.5, 0.3333, 0.3483], ["C", 0.6667, 0.6667, 0.3483], ["C", 0.8333, 0.0, 0.3483], ["C", 0.6667, 0.1667, 0.3483], ["C", 0.8333, 0.5, 0.3483], ["C", 0.0, 0.8333, 0.3483], ["C", 0.0, 0.3333, 0.3483], ["H", 0.1667, 0.6667, 0.326], ["H", 0.3333, 0.0, 0.326], ["H", 0.1667, 0.1667, 0.326], ["H", 0.3333, 0.5, 0.326], ["H", 0.5, 0.8333, 0.326], ["H", 0.5, 0.3333, 0.326], ["H", 0.6667, 0.6667, 0.326], ["H", 0.8333, 0.0, 0.326], ["H", 0.6667, 0.1667, 0.326], ["H", 0.8333, 0.5, 0.326], ["H", 0.0, 0.8333, 0.326], ["H", 0.0, 0.3333, 0.326], ["Si", 0.9936, 0.493, 0.0009], ["Si", 0.1765, 0.835, 0.0011], ["Si", 0.0046, 0.9999, 0.0], ["Si", 0.1657, 0.3266, 0.9998], ["Si", 0.3221, 0.6553, 0.0007], ["Si", 0.3334, 0.1692, 0.0012], ["Si", 0.5008, 0.5, 0.9992], ["Si", 0.6617, 0.8292, 0.9982], ["Si", 0.4991, 0.9994, 0.0075], ["Si", 0.661, 0.3321, 0.9987], ["Si", 0.8429, 0.6651, 0.9984], ["Si", 0.832, 0.1625, 0.9991], ["C", 0.1615, 0.662, 0.014], ["C", 0.3353, 0.0027, 0.0149], ["C", 0.1653, 0.1643, 0.0146], ["C", 0.3312, 0.4959, 0.0129], ["C", 0.4945, 0.8277, 0.0125], ["C", 0.4997, 0.3342, 0.0139], ["C", 0.6724, 0.6684, 0.0111], ["C", 0.8313, 0.9954, 0.0115], ["C", 0.6678, 0.166, 0.0127], ["C", 0.83, 0.4963, 0.0133], ["C", 0.0055, 0.8337, 0.0121], ["C", 0.9986, 0.3287, 0.0125], ["Si", 0.1648, 0.6652, 0.0528], ["Si", 0.3333, 0.0009, 0.0539], ["Si", 0.1666, 0.1669, 0.0529], ["Si", 0.3322, 0.4983, 0.0522], ["Si", 0.4989, 0.8317, 0.053], ["Si", 0.5002, 0.3343, 0.0524], ["Si", 0.6688, 0.6671, 0.0514], ["Si", 0.8333, 0.9989, 0.0517], ["Si", 0.6673, 0.1675, 0.0529], ["Si", 0.8319, 0.4997, 0.0522], ["Si", 0.0008, 0.833, 0.052], ["Si", 0.9999, 0.3321, 0.0521], ["C", 0.1667, 0.5, 0.0655], ["C", 0.3333, 0.8333, 0.0655], ["C", 0.1667, 1.0, 0.0655], ["C", 0.3333, 0.3333, 0.0655], ["C", 0.5, 0.6667, 0.0655], ["C", 0.5, 0.1667, 0.0655], ["C", 0.6667, 0.5, 0.0655], ["C", 0.8333, 0.8333, 0.0655], ["C", 0.6667, 1.0, 0.0655], ["C", 0.8333, 0.3333, 0.0655], ["C", 0.0, 0.6667, 0.0655], ["C", 0.0, 0.1667, 0.0655], ["Si", 0.1667, 0.5, 0.105], ["Si", 0.3333, 0.8333, 0.105], ["Si", 0.1667, 1.0, 0.105], ["Si", 0.3333, 0.3333, 0.105], ["Si", 0.5, 0.6667, 0.105], ["Si", 0.5, 0.1667, 0.105], ["Si", 0.6667, 0.5, 0.105], ["Si", 0.8333, 0.8333, 0.105], ["Si", 0.6667, 1.0, 0.105], ["Si", 0.8333, 0.3333, 0.105], ["Si", 0.0, 0.6667, 0.105], ["Si", 0.0, 0.1667, 0.105], ["C", 0.1667, 0.6667, 0.1182], ["C", 0.3333, 0.0, 0.1182], ["C", 0.1667, 0.1667, 0.1182], ["C", 0.3333, 0.5, 0.1182], ["C", 0.5, 0.8333, 0.1182], ["C", 0.5, 0.3333, 0.1182], ["C", 0.6667, 0.6667, 0.1182], ["C", 0.8333, 0.0, 0.1182], ["C", 0.6667, 0.1667, 0.1182], ["C", 0.8333, 0.5, 0.1182], ["C", 0.0, 0.8333, 0.1182], ["C", 0.0, 0.3333, 0.1182], ["Si", 0.1667, 0.6667, 0.1575], ["Si", 0.3333, 0.0, 0.1575], ["Si", 0.1667, 0.1667, 0.1575], ["Si", 0.3333, 0.5, 0.1575], ["Si", 0.5, 0.8333, 0.1575], ["Si", 0.5, 0.3333, 0.1575], ["Si", 0.6667, 0.6667, 0.1575], ["Si", 0.8333, 0.0, 0.1575], ["Si", 0.6667, 0.1667, 0.1575], ["Si", 0.8333, 0.5, 0.1575], ["Si", 0.0, 0.8333, 0.1575], ["Si", 0.0, 0.3333, 0.1575], ["C", 1.0, 0.5, 0.1705], ["C", 0.1667, 0.8333, 0.1705], ["C", 0.0, 0.0, 0.1705], ["C", 0.1667, 0.3333, 0.1705], ["C", 0.3333, 0.6667, 0.1705], ["C", 0.3333, 0.1667, 0.1705], ["C", 0.5, 0.5, 0.1705], ["C", 0.6667, 0.8333, 0.1705], ["C", 0.5, 1.0, 0.1705], ["C", 0.6667, 0.3333, 0.1705], ["C", 0.8333, 0.6667, 0.1705], ["C", 0.8333, 0.1667, 0.1705], ["Si", 1.0, 0.5, 0.21], ["Si", 0.1667, 0.8333, 0.21], ["Si", 0.0, 0.0, 0.21], ["Si", 0.1667, 0.3333, 0.21], ["Si", 0.3333, 0.6667, 0.21], ["Si", 0.3333, 0.1667, 0.21], ["Si", 0.5, 0.5, 0.21], ["Si", 0.6667, 0.8333, 0.21], ["Si", 0.5, 1.0, 0.21], ["Si", 0.6667, 0.3333, 0.21], ["Si", 0.8333, 0.6667, 0.21], ["Si", 0.8333, 0.1667, 0.21], ["C", 0.1667, 0.6667, 0.2232], ["C", 0.3333, 0.0, 0.2232], ["C", 0.1667, 0.1667, 0.2232], ["C", 0.3333, 0.5, 0.2232], ["C", 0.5, 0.8333, 0.2232], ["C", 0.5, 0.3333, 0.2232], ["C", 0.6667, 0.6667, 0.2232], ["C", 0.8333, 0.0, 0.2232], ["C", 0.6667, 0.1667, 0.2232], ["C", 0.8333, 0.5, 0.2232], ["C", 0.0, 0.8333, 0.2232], ["C", 0.0, 0.3333, 0.2232], ["H", 0.1667, 0.6667, 0.2455], ["H", 0.3333, 0.0, 0.2455], ["H", 0.1667, 0.1667, 0.2455], ["H", 0.3333, 0.5, 0.2455], ["H", 0.5, 0.8333, 0.2455], ["H", 0.5, 0.3333, 0.2455], ["H", 0.6667, 0.6667, 0.2455], ["H", 0.8333, 0.0, 0.2455], ["H", 0.6667, 0.1667, 0.2455], ["H", 0.8333, 0.5, 0.2455], ["H", 0.0, 0.8333, 0.2455], ["H", 0.0, 0.3333, 0.2455], ["O", 0.4205, 0.0747, 0.7189], ["O", 0.4297, 0.8976, 0.8535], ["O", 0.9757, 0.6804, 0.874], ["Si", 0.3615, 0.9905, 0.8382], ["O", 0.4531, 0.886, 0.6769], ["O", 0.1965, 0.713, 0.6525], ["O", 0.4712, 0.7054, 0.7566], ["O", 0.303, 0.1565, 0.6051], ["O", 0.9909, 0.6521, 0.7349], ["O", 0.2389, 0.1797, 0.7921], ["O", 0.3221, 0.1633, 0.9682], ["O", 0.157, 0.3018, 0.9657], ["Si", 0.8292, 0.1336, 0.9322], ["O", 0.3115, 0.6762, 0.6054], ["O", 0.6924, 0.9857, 0.921], ["O", 0.6735, 0.8665, 0.6049], ["O", 0.5263, 0.0054, 0.6047], ["O", 0.0219, 0.0123, 0.966], ["Si", 0.2238, 0.4466, 0.6687], ["O", 0.8328, 0.5022, 0.9213], ["O", 0.5121, 0.1521, 0.6623], ["Si", 0.5678, 0.7764, 0.783], ["O", 0.6853, 0.0319, 0.6492], ["O", 0.6849, 0.4753, 0.8105], ["O", 0.1367, 0.8959, 0.7659], ["O", 0.8838, 0.8334, 0.7448], ["O", 0.7015, 0.9408, 0.7826], ["Si", 0.5475, 0.6194, 0.8855], ["Si", 0.3587, 0.2538, 0.7672], ["Si", 0.145, 0.6511, 0.7355], ["O", 0.3276, 0.4566, 0.6436], ["O", 0.2326, 0.8516, 0.9686], ["O", 0.9138, 0.8937, 0.8798], ["O", 0.1585, 0.2976, 0.6041], ["Si", 0.8393, 0.8644, 0.7141], ["Si", 0.1125, 0.1572, 0.9467], ["O", 0.4554, 0.4644, 0.8273], ["La", 0.9542, 0.1619, 0.6741], ["O", 0.4093, 0.9424, 0.7685], ["O", 0.7617, 0.7069, 0.6992], ["La", 0.1167, 0.1043, 0.8788], ["O", 0.8191, 0.4014, 0.87], ["O", 0.2237, 0.1755, 0.9221], ["Si", 0.1737, 0.683, 0.6191], ["O", 0.5384, 0.4081, 0.6307], ["Si", 0.7677, 0.356, 0.9026], ["O", 0.9507, 0.549, 0.8258], ["O", 0.8863, 0.6678, 0.9647], ["Si", 0.8643, 0.7399, 0.8673], ["O", 0.6029, 0.6484, 0.6547], ["Si", 0.6679, 0.5778, 0.6775], ["O", 0.4175, 0.8332, 0.9317], ["O", 0.5129, 0.7113, 0.8618], ["Si", 0.2981, 0.7461, 0.68], ["Si", 0.8525, 0.613, 0.8132], ["O", 0.8571, 0.7363, 0.8331], ["Si", 0.9741, 0.541, 0.8598], ["O", 0.8193, 0.1543, 0.9652], ["Si", 0.9499, 0.5837, 0.9456], ["O", 0.6431, 0.682, 0.7932], ["O", 0.5338, 0.4501, 0.6946], ["Si", 0.5385, 0.8466, 0.8417], ["O", 0.4994, 0.5069, 0.9662], ["O", 0.0632, 0.3965, 0.6598], ["O", 0.2933, 0.64, 0.9671], ["La", 0.9351, 0.3499, 0.7661], ["O", 0.7098, 0.3484, 0.6066], ["O", 0.7057, 0.9689, 0.8366], ["Si", 0.4869, 0.0851, 0.7487], ["Si", 0.6728, 0.0103, 0.6161], ["O", 0.3197, 0.6065, 0.6842], ["La", 0.2628, 0.5124, 0.8343], ["O", 0.4805, 0.2071, 0.768], ["O", 0.2848, 0.0475, 0.8602], ["O", 0.165, 0.2571, 0.8398], ["O", 0.4977, 0.575, 0.6012], ["O", 0.1113, 0.5245, 0.865], ["Si", 0.2496, 0.855, 0.781], ["O", 0.8191, 0.1504, 0.6043], ["O", 0.7937, 0.6229, 0.6062], ["Si", 0.2623, 0.7482, 0.9478], ["O", 0.1904, 0.6902, 0.7694], ["Si", 0.1193, 0.21, 0.8073], ["O", 0.029, 0.5384, 0.6065], ["O", 0.7195, 0.917, 0.7207], ["O", 0.4952, 0.1361, 0.8262], ["O", 0.0144, 0.0151, 0.6043], ["O", 0.6305, 0.8265, 0.9646], ["Si", 0.7133, 0.4762, 0.6261], ["La", 0.5322, 0.3166, 0.8541], ["Si", 0.575, 0.0532, 0.6712], ["O", 0.649, 0.3241, 0.9657], ["O", 0.4618, 0.4306, 0.7737], ["O", 0.6985, 0.6216, 0.8773], ["O", 0.9791, 0.4829, 0.967], ["La", 0.4751, 0.3369, 0.9362], ["O", 0.2179, 0.3357, 0.6924], ["La", 0.3745, 0.5027, 0.7279], ["O", 0.1108, 0.6741, 0.9303], ["Si", 0.4891, 0.529, 0.633], ["O", 0.8352, 0.2622, 0.914], ["O", 0.7675, 0.5275, 0.6584], ["Si", 0.9777, 0.7667, 0.7559], ["Si", 0.5586, 0.5138, 0.8008], ["O", 0.4682, 0.7631, 0.8116], ["O", 0.9802, 0.1386, 0.9252], ["O", 0.2495, 0.8752, 0.8145], ["Si", 0.7415, 0.0783, 0.7254], ["O", 0.2329, 0.7586, 0.7099], ["O", 0.5629, 0.701, 0.9149], ["Si", 0.5717, 0.8313, 0.9335], ["O", 0.1329, 0.4964, 0.7336], ["O", 0.9722, 0.9833, 0.6968], ["La", 0.3471, 0.1922, 0.6868], ["O", 0.1506, 0.1465, 0.6506], ["O", 0.4296, 0.4502, 0.8863], ["Si", 0.7963, 0.0504, 0.8077], ["O", 0.9585, 0.0656, 0.8077], ["O", 0.8207, 0.208, 0.8027], ["O", 0.1296, 0.3556, 0.7936], ["O", 0.6998, 0.1216, 0.6956], ["O", 0.5954, 0.2775, 0.9001], ["O", 0.6558, 0.1205, 0.7482], ["O", 0.9007, 0.6622, 0.7822], ["Si", 0.1591, 0.1548, 0.6177], ["O", 0.2962, 0.2548, 0.7373], ["O", 0.1693, 0.821, 0.6054], ["O", 0.909, 0.1946, 0.7306]]}, "definitions": "The barrier for holes is the channel's valence edge less the insulator's, and that for electrons is the insulator's conduction edge less the channel's. By our own rule, the glass's valence edge passes over one filled level for every 20 anions, which in oxides usually puts it 0.2 to 0.7 eV under the highest, and with nitrogen can put it further. Its conduction edge passes over up to as many empty levels that are spread over fewer than ten atoms.", "notes_on_the_results": {"known_limit": "Against 12 measured cases on GaN and SiC, ten of this method's conduction edges were within about 0.8 eV, as often high as low. MgO's was about 3 eV too low, and that of an oxide of Al and Ti 1.5 eV too high. So a change in the barrier for electrons between insulators was no better than predicting none. "}, "run_times": ["r²SCAN and HSE06 on the channel's crystal (8 atoms): 8 s on 16 vCPUs (Intel Xeon).", "melt, quench and vibrations of the glass with PET-MAD, 6 runs (116 atoms): 2,178 to 2,872 s each on 4 vCPUs (AMD EPYC).", "r²SCAN relaxation of the glass in the DFT code, 6 runs (116 atoms): 149 to 492 s each on 16 vCPUs (AMD EPYC).", "levels of the glass in the DFT code, once with HSE06 and twice with dielectric-dependent PBE0, 6 runs (116 atoms): 288 to 485 s each on 16 vCPUs (AMD EPYC, Intel Xeon).", "melt and quench of the insulator on the channel with PET-MAD, 10 runs (296 atoms): 1,077 to 1,782 s each on 16 vCPUs (AMD EPYC).", "r²SCAN relaxation of the stack in the DFT code, 10 runs (392 atoms): 260 to 759 s each on 16 vCPUs (AMD EPYC, Intel Xeon)."]}